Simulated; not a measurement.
{"formula": "TbIr2B2", "space_group": "Fddd", "property": "Bader charges", "method": {"name": "r²SCAN, with Bader's analysis of the density", "program": "our DFT code", "known_error": "In our tests on ten compounds of lanthanides with 4f in the core, our DFT code's charge on the lanthanide was 0.03 to 0.08 e higher than VASP's, and no other element's differed by more."}, "notes": ["A Bader charge is not an oxidation state: in a salt it's usually smaller, and in an alloy it also counts how the atoms share the space.", "Our own script averages the atoms' charges, and gives any maximum of the density on a bond between two like atoms of a non-metal or metalloid to those atoms.", "Electrons between the atoms, as in an electride, count as an atom's unless the density has a maximum there.", "The values leave out spin–orbit coupling.", "The remaining notes are on the crystal's structure and ground state.", "Tb is calculated as trivalent, with its 4f electrons held in the core, so their moment and levels are left out. Its PAW file is pslibrary's, regenerated with an added f projector that was set by agreement with VASP.", "The ground state's values with spin–orbit coupling are our DFT code's without it, plus the changes that VASP finds in r²SCAN, since our DFT code can't add it with our PAW files that hold 4f electrons in the core."], "structure": {"origin_choice": 2, "cell": {"a": 5.824, "b": 9.281, "c": 10.784}, "sites": [["Tb", "8a", 0.125, 0.125, 0.125], ["Ir", "16g", 0.125, 0.125, 0.4971], ["B", "16f", 0.125, 0.4444, 0.125]], "relaxed_in": "r²SCAN", "starting_structure": "a calculated one from the Materials Project"}, "values": {"mean_charges_e": {"Tb": 1.77, "Ir": -0.97, "B": 0.08}, "mean_basin_volumes_Å3": {"Tb": 16.3, "Ir": 19.8, "B": 8.5}}, "ground_state": {"method": "r²SCAN", "program": "our DFT code", "energy_above_hull_meV_per_atom": 0, "magnetic_order_without_4f_moments": "none"}, "run_times": {"this_property": ["Our DFT code, r²SCAN single point with Bader charges (10 atoms, 9×9×9 k-mesh): 46 s on 4 vCPUs (AMD EPYC)."]}}